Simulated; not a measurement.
{"formula": "LaMg3Bi3", "space_group": "R-3", "property": "relaxed structure and formation energy", "method": {"name": "r²SCAN+rVV10", "program": "dft", "known_error": "On compounds with a large volume per atom in our tests, it missed measured formation enthalpies by 0.06 eV per atom and volumes by 1.7% on average. Its competing phases and elements may have used one too. Put on one zero, their energies agreed within 0.13 meV per atom in nine of ten, but about one magnetic run in fifty ended in another state."}, "notes": ["A learned potential took the relaxation's first steps, and DFT finished it. No distortion of lower symmetry was looked for, except any that an order of spins or orbitals brings, so the crystal may be unstable against one.", "The values with spin–orbit coupling rest on a further run, with no atom moved. All the others leave it out. In our tests on four compounds of Pb, formation energies lay 0.12 eV per atom below measured enthalpies on average without the coupling, and 0.03 below with it.", "The hull is built from a list of measured and predicted phases of these elements, in the same method. Most of those were relaxed by a learned potential and then loosely by DFT, which in a few left the potential's cell as it was.", "Without spin–orbit coupling, which lowers free atoms of Tl, Pb, Bi and Po, the cohesive energy is too high.", "The formation energy is relative to double hcp La, hcp Mg and rhombohedral Bi.", "Our list of phases has no other structure of this formula, so none was compared.", "Without spin–orbit coupling, the gap in r²SCAN+rVV10 of a compound of Pb, Bi or Po can be far wider than the real one, as it is in PbTe and Bi₂Te₃.", "With spin–orbit coupling a gap in r²SCAN+rVV10 is usually too narrow, so it needn't be nearer the real one than the gap without."], "values": {"formation_energy_eV_per_atom": -0.605, "energy_above_hull_meV_per_atom": 0, "cohesive_energy_eV_per_atom": 3.08, "band_gap_eV": 1.0, "gap_is_direct": false, "least_direct_gap_eV": 1.43, "density_g_per_cm3": 6.18, "volume_Å3_per_atom": 32.21, "magnetic_order": "none", "formation_energy_with_spin_orbit_eV_per_atom": -0.58, "band_gap_with_spin_orbit_eV": 0.52, "least_direct_gap_with_spin_orbit_eV": 0.96, "dimensions_of_bonding": 3, "is_polar": false, "nearest_neighbours_Å": {"Mg–Bi": 2.91, "La–Bi": 3.31}, "neighbours": {"La": "6 Bi (3 at 3.31 and 3 at 3.32 Å) and 6 Mg (3 at 3.94 and 3 at 3.97 Å)", "Mg": "4 Bi at 2.91 to 2.98 Å, 3 Mg (2 at 3.38 and 1 at 3.41 Å) and 2 La at 3.94 and 3.97 Å", "Bi": "4 Mg at 2.91 to 2.98 Å and 2 La at 3.31 and 3.32 Å"}, "lowest_mixture_of_other_formulas": [{"formula": "Mg3Bi2", "space_group": "P-3m1", "share_of_atoms": 0.714, "formation_energy_eV_per_atom": -0.31, "structure_is_from": "the Materials Project"}, {"formula": "LaBi", "space_group": "Fm-3m", "share_of_atoms": 0.286, "formation_energy_eV_per_atom": -1.305, "structure_is_from": "the Materials Project"}], "energy_above_that_mixture_meV_per_atom": -10}, "structure": {"cell": {"a": 8.25, "c": 22.95}, "sites": [["La", "6c", 0, 0, 0.1663], ["Mg", "18f", 0.0022, 0.3343, 0.6235], ["Bi", "18f", 0.0014, 0.3319, 0.42]], "relaxed_in": "r²SCAN+rVV10", "before_relaxation": {"source": "a guess, made by putting other elements into another crystal's structure, and relaxing or resizing it with learned potentials", "space_group": "R-3", "cell": {"a": 8.308, "c": 23.129}, "sites": [["La", "6c", 0, 0, 0.1658], ["Mg", "18f", 0.0035, 0.3268, 0.6222], ["Bi", "18f", 0.0024, 0.3417, 0.418]]}}, "notes_on_the_results": {"notes": ["The relaxed crystal is itself among the listed phases, one built by analogy with a form of AcMg₃Bi₃.", "No moments survive from a start with parallel spins.", "The band gap is indirect, from Γ to a point near k = (0, 0.5, 0.6). The least direct gap lies at Γ. Here k is in the reciprocal axes of the conventional cell."]}, "run_times": {"relaxation_and_ground_state": ["The learned potential PET-MAD, first guess at the structure, which DFT may not use (14 atoms): 9 s on 4 vCPUs (Intel Xeon).", "r²SCAN+rVV10 single point, 2 runs (14 atoms): 7 s (16 k-points) and 13 s (25 k-points, spin-polarised) on 4 vCPUs (AMD EPYC).", "r²SCAN+rVV10 single point (14 atoms, 98 k-points): 8 s on 16 vCPUs (AMD EPYC).", "r²SCAN+rVV10 relaxation (14 atoms, 25 k-points, 6 steps): 9 s on 16 vCPUs (AMD EPYC).", "r²SCAN+rVV10 single point with band energies, 3 runs (14 atoms, 25 k-points): from 8 s (bands at 44 k-points) to 13 s (bands at 47 k-points) on 16 vCPUs (AMD EPYC), summing to 30 s.", "r²SCAN+rVV10+SOC single point with band energies, 2 runs (14 atoms, 16 k-points): 10 s (bands at 10 k-points) and 40 s (with a search for the band edges over many further k-points) on 16 vCPUs (AMD EPYC).", "Together these used 28 vCPU-minutes."]}}